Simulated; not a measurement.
{"formula": "GeSe2", "space_group": "I-42d", "property": "a dopant's or impurity's charge states, levels and formation energy", "of": {"defect": "Bi on Se's site"}, "series": ["Guests on Se's site in GeSe2 (I-42d)", "Bi on Se's site in different crystals"], "results": {"r²SCAN+rVV10": {"method": {"name": "r²SCAN+rVV10 supercell at one k-point, searched from several starting structures in PBEsol, corrected for its size, and set against HSE06's band edges, with the energies of the states that are stable or nearly so from a larger supercell of 96 atoms", "program": "VASP 6.6.1 for the supercells and the alignment of the band edges, and our DFT code for the host's permittivities, gap in HSE06 and competing phases, with our own scripts for the search, the relaxations and the size correction", "known_error": "As it's run here, 23 levels of single acceptors were 0.20 eV from measured ones on average, or 48% of their mean depth, and mostly too deep. It gave no value for 1 more, which may be the harder ones. The tests of the method as it's run here weren't blind: the calculation, and our rules for which values count, were refined after results on those cases had been seen, though nothing was fitted to them. With earlier builds and no larger supercell, a blind test missed our pass mark on 15 acceptors, whose depths were 0.20 eV from measured ones on average (75% of the mean depth), and mostly too large. Formation energies were checked only for 8 interstitial 3d metals in Si, and were 0.43 eV (16%) from measured ones on average, and mostly too low.", "formation_energies": "They are VASP's, all lowered by 0.02 eV, which is our DFT code's difference from it on single points at a charge of 0, each with its own elements. That is because VASP's PAW files here are lighter."}, "values": {"host_band_gap_in_HSE06_eV": 2.38, "stable_charges": [1, 0, -1], "transition_levels": [{"charges": "+1/0", "above_valence_band_eV": 1.04, "below_conduction_band_eV": 1.34}, {"charges": "0/-1", "above_valence_band_eV": 1.65, "below_conduction_band_eV": 0.72}], "formation_energy_with_fermi_level_at_valence_band_top_eV": {"+3": 0.3, "+2": 0.79, "+1": 0.25, "0": 1.29, "-1": 2.94}, "formation_energy_with_fermi_level_in_mid_gap_eV": 1.29, "growth_for_these_energies": {"favours_the_defect": "most", "chemical_potentials_from_elements_at_0_K_eV": {"Bi": -0.46, "Se": -0.42}, "in_equilibrium_with": ["solid GeSe from Alexandria", "solid Bi₂Se₃ from the Materials Project"]}, "unpaired_electrons": {"+1": 0, "0": 1, "-1": 0}}, "bader_charges": {"method": "Bader's partition of r²SCAN+rVV10's density in our DFT code, on VASP's structures and spins, in units of e. They are usually much smaller than formal charges.", "by_the_cell's_charge": {"+1": {"guest": 0.79, "atom_that_it_replaces": -0.5, "nearest_neighbours": [{"element": "Ge", "count": 2, "mean_charge": 0.66, "in_the_perfect_crystal": 1.01}, {"element": "Se", "count": 4, "mean_charge": -0.53, "in_the_perfect_crystal": -0.5}]}, "0": {"guest": 0.47, "atom_that_it_replaces": -0.5, "nearest_neighbours": [{"element": "Ge", "count": 2, "mean_charge": 0.66, "in_the_perfect_crystal": 1.01}]}, "−1": {"guest": 0.38, "atom_that_it_replaces": -0.5, "nearest_neighbours": [{"element": "Ge", "count": 2, "mean_charge": 0.66, "in_the_perfect_crystal": 1.01}, {"element": "Se", "count": 1, "mean_charge": -0.48, "in_the_perfect_crystal": -0.51}]}}}, "second_code": {"method": "Our DFT code repeated the stable states in r²SCAN+rVV10 as single points on VASP's structures and spins, with its own PAW files and its own energies of the elements. It then searched each for a lower electronic state, with the spin free and the atoms held. The structures, the band edges, any change in a larger supercell and any hydrogen-like estimate are taken from the first calculation, so those aren't checked.", "levels_above_valence_band": {"(+1/0)": {"VASP_eV": 1.04, "dft_eV": 1.01, "difference_as_percent_of_the_gap": -1.0}, "(0/−1)": {"VASP_eV": 1.65, "dft_eV": 1.66, "difference_as_percent_of_the_gap": 0.2}}, "formation_energy_from_the_elements_in_mid_gap": {"VASP_eV": 1.26, "dft_eV": 1.25, "difference_as_percent": -1.6}, "search_by_charge": {"+1": "It found no state more than 0.05 eV lower.", "0": "It found no state more than 0.05 eV lower.", "−1": "It found no state more than 0.05 eV lower."}}, "g0w0": {"method": "Our DFT code ran G₀W₀ from r²SCAN, without spin–orbit coupling, on the host's own cell, with a k-mesh of 4×4×4, and on the defect's closed shells, with the supercell's 48 sites and one k-point. A closed shell's quasiparticle gives the level with the atoms held, and our own code corrects that for the cell's size, taking its charge as a point. VASP's energy of the relaxation that follows is added where an electron leaves, and subtracted where one arrives. A level that takes several electrons at once is the mean of its steps. These levels weren't converged in the cell's size or checked against measurements, and a d or f level can depend strongly on the functional from which G₀W₀ starts.", "host's_gap_eV": 2.7, "levels": {"(+1/0)": {"r²SCAN+rVV10's_level_as_percent_of_HSE06's_gap": 44, "G₀W₀'s_level_above_its_valence_band_eV": 1.19, "as_percent_of_its_gap": 44, "steps": [{"from_charge": 1, "to_charge": 0, "G₀W₀'s_level_with_the_atoms_held_eV": 1.85, "r²SCAN+rVV10's_relaxation_energy_eV": 0.58, "change_in_a_larger_supercell_eV": -0.08}]}, "(0/−1)": {"r²SCAN+rVV10's_level_as_percent_of_HSE06's_gap": 70, "G₀W₀'s_level_above_its_valence_band_eV": 1.82, "as_percent_of_its_gap": 68, "steps": [{"from_charge": -1, "to_charge": 0, "G₀W₀'s_level_with_the_atoms_held_eV": 1.33, "r²SCAN+rVV10's_relaxation_energy_eV": 0.51, "change_in_a_larger_supercell_eV": -0.01}]}}}}, "HSE06": {"method": {"name": "HSE06 supercell at one k-point, with the atoms relaxed from where r²SCAN+rVV10 left them after a search in PBEsol, and also from where the other hybrid did, and corrected for its size, with r²SCAN+rVV10's changes of energy in a larger supercell of 96 atoms", "program": "Our DFT code, after the semilocal runs in VASP 6.6.1, with our own scripts for the search, the relaxations and the size correction", "known_error": "As it's run here, 22 levels of single acceptors were 0.12 eV from measured ones on average, or 29% of their mean depth. It gave no value for 2 more, which may be the harder ones. The tests of the method as it's run here weren't blind: the calculation, and our rules for which values count, were refined after results on those cases had been seen, though nothing was fitted to them."}, "values": {"host_band_gap_eV": 2.45, "stable_charges": [3, 1, 0, -1], "transition_levels": [{"charges": "+3/+1", "above_valence_band_eV": 0.02, "below_conduction_band_eV": 2.42}, {"charges": "+1/0", "above_valence_band_eV": 1.08, "below_conduction_band_eV": 1.37}, {"charges": "0/-1", "above_valence_band_eV": 1.77, "below_conduction_band_eV": 0.67}]}}, "DD-RSH-CAM": {"method": {"name": "DD-RSH-CAM supercell at one k-point, with the atoms relaxed from where r²SCAN+rVV10 left them after a search in PBEsol, and also from where the other hybrid did, and corrected for its size, with r²SCAN+rVV10's changes of energy in a larger supercell of 96 atoms", "program": "Our DFT code, after the semilocal runs in VASP 6.6.1, with our own scripts for the search, the relaxations and the size correction", "known_error": "As it's run here, 20 levels of single acceptors were 0.53 eV from measured ones on average, or 122% of their mean depth, and mostly too deep. We count that as a miss. It gave no value for 4 more, which may be the harder ones. The tests of the method as it's run here weren't blind: the calculation, and our rules for which values count, were refined after results on those cases had been seen, though nothing was fitted to them."}, "values": {"host_band_gap_eV": 2.85, "stable_charges": [3, 1, 0, -1], "transition_levels": [{"charges": "+3/+1", "above_valence_band_eV": 0.22, "below_conduction_band_eV": 2.63}, {"charges": "+1/0", "above_valence_band_eV": 1.27, "below_conduction_band_eV": 1.58}, {"charges": "0/-1", "above_valence_band_eV": 1.99, "below_conduction_band_eV": 0.86}], "capture_of_a_carrier": {"charge_before": -1, "captures": "hole", "zero_phonon_line_eV": 1.99, "relaxation_energy_eV": 0.22, "mean_phonon_energy_meV": 24, "huang_rhys_factor": 9.2, "classical_barrier_to_nonradiative_capture_eV": 3.57, "emission_peak_if_radiative_eV": 1.77, "emission_width_at_300_K_eV": 0.26}}}}, "formation_energy_from_the_elements_in_mid_gap": {"about": "The guest comes from its element at 0 K, and any atom that it replaces returns to its own, so no compound limits their chemical potentials. The Fermi level is in the middle of HSE06's gap, and each method has its own lowest charge there. The elements have r²SCAN's structures and magnetic orders in each method, but for weak moments and moves worth under 0.05 eV, and any change that r²SCAN found in a larger supercell is added in each. Unless it's noted otherwise, the r²SCAN and rev-vdW-DF2 values are VASP's, shifted by our DFT code's difference from it on single points in r²SCAN. The HSE06 value comes from the same code and supercells as its levels, with no dispersion forces. The rev-vdW-DF2 value comes from single points in VASP on r²SCAN's structures and spins, at each charge within 0.5 eV of the lowest in r²SCAN. HSE06's and rev-vdW-DF2's formation energies haven't been checked against measurements. The charge in mid-gap is 0 in r²SCAN+rVV10, 0 in HSE06, +1 in rev-vdW-DF2.", "r²SCAN+rVV10": {"program": "VASP, shifted towards our DFT code", "charge": 0, "energy_eV": 1.25}, "HSE06": {"program": "our DFT code", "charge": 0, "energy_eV": 1.39, "by_charge_with_fermi_level_at_valence_band_top_eV": {"+3": 0.27, "+1": 0.31, "0": 1.39, "−1": 3.16}}, "rev-vdW-DF2": {"program": "VASP, shifted towards our DFT code", "charge": 1, "energy_eV": 0.95}, "agreement": {"on_the_sign": "they agree", "spread_eV": 0.44, "spread_as_percent_of_the_mean_size": 37}}, "explaining_quantities": {"about": "These are for the first supercell, and the charges that came out stable, except those whose energy is only an estimate. Each functional relaxes from the last one's structure, and stops once it's predicted to gain under 8 meV more (16 in r²SCAN, after its first step), so distances may be a few hundredths of an Å off its own minimum, or still the last one's. One k-point can split bonds that should be equal, by as much as 6% for a soft centre in a narrow gap, and so a splitting of that size doesn't show a real distortion. A guest's move off its site may be false too. Orbitals are Kohn–Sham ones at the supercell's one k-point, which misses the band edges, and count from that functional's own valence-band top with no correction for the cell's charge, so they aren't transition levels. The nearest atoms needn't all be bonded.", "host_band_edges_on_r²SCAN+rVV10's_structure_with_the_mean_potentials_aligned": {"r²SCAN+rVV10": {"valence_band_top_eV": 0.0, "conduction_band_bottom_eV": 1.8}, "HSE06": {"valence_band_top_eV": -0.28, "conduction_band_bottom_eV": 2.09}}, "host_static_permittivity_in_r²SCAN_principal_values": [9.4, 9.4, 10.5], "r²SCAN+rVV10": {"moments_and_shares": "within VASP's atomic spheres", "nearest_atoms_of_the_replaced_atom_Å": {"Ge": [2.37, 2.37]}, "by_charge": {"+1": {"nearest_atoms_Å": {"Ge": [2.78, 2.9], "Se": [3.07, 3.11, 3.3, 3.33]}, "guest_off_its_site_Å": 1.02, "largest_move_of_a_host_atom_Å": 0.6, "the_cell's_moment_μB": 0, "highest_filled_orbital": {"eV": 0.04, "percent_on_the_guest": 8}, "lowest_empty_orbital": {"eV": 1.48, "percent_on_the_guest": 38}}, "0": {"nearest_atoms_Å": {"Ge": [2.71, 2.72], "Se": [3.38]}, "guest_off_its_site_Å": 0.61, "largest_move_of_a_host_atom_Å": 0.23, "the_cell's_moment_μB": 1, "moment_on_the_guest_μB": 0.5, "highest_filled_orbital": {"eV": 0.57, "percent_on_the_guest": 55}, "lowest_empty_orbital": {"eV": 1.47, "percent_on_the_guest": 51}}, "-1": {"nearest_atoms_Å": {"Ge": [2.67, 2.68], "Se": [3.02]}, "guest_off_its_site_Å": 0.48, "largest_move_of_a_host_atom_Å": 0.53, "the_cell's_moment_μB": 0, "highest_filled_orbital": {"eV": 0.8, "percent_on_the_guest": 33}, "lowest_empty_orbital": {"eV": 1.94, "percent_on_the_guest": 6}}}}, "HSE06": {"moments_and_shares": "Hirshfeld's and Voronoi's, in our DFT code", "nearest_atoms_of_the_replaced_atom_Å": {"Ge": [2.36, 2.36]}, "by_charge": {"+3": {"nearest_atoms_Å": {"Se": [2.82, 2.94, 3.02, 3.02, 3.06, 3.09]}, "guest_off_its_site_Å": 1.87, "largest_move_of_a_host_atom_Å": 1.66, "the_cell's_moment_μB": 0, "highest_filled_orbital": {"eV": -0.16, "percent_on_the_guest": 0}, "lowest_empty_orbital": {"eV": 1.93, "percent_on_the_guest": 9}}, "+1": {"nearest_atoms_Å": {"Ge": [2.76, 2.88], "Se": [3.06, 3.07, 3.32, 3.36]}, "guest_off_its_site_Å": 1.02, "largest_move_of_a_host_atom_Å": 0.65, "the_cell's_moment_μB": 0, "highest_filled_orbital": {"eV": 0.05, "percent_on_the_guest": 7}, "lowest_empty_orbital": {"eV": 2.02, "percent_on_the_guest": 32}}, "0": {"nearest_atoms_Å": {"Ge": [2.69, 2.71]}, "guest_off_its_site_Å": 0.59, "largest_move_of_a_host_atom_Å": 0.23, "the_cell's_moment_μB": 1, "moment_on_the_guest_μB": 0.62, "highest_filled_orbital": {"eV": 0.68, "percent_on_the_guest": 48}, "lowest_empty_orbital": {"eV": 1.98, "percent_on_the_guest": 44}}, "-1": {"nearest_atoms_Å": {"Ge": [2.65, 2.67], "Se": [3.03]}, "guest_off_its_site_Å": 0.49, "largest_move_of_a_host_atom_Å": 0.52, "the_cell's_moment_μB": 0, "highest_filled_orbital": {"eV": 1.05, "percent_on_the_guest": 31}, "lowest_empty_orbital": {"eV": 2.6, "percent_on_the_guest": 5}}}}, "DD-RSH-CAM": {"moments_and_shares": "Hirshfeld's and Voronoi's, in our DFT code", "nearest_atoms_of_the_replaced_atom_Å": {"Ge": [2.36, 2.36]}, "by_charge": {"+3": {"nearest_atoms_Å": {"Se": [2.82, 2.93, 3.02, 3.02, 3.06, 3.09]}, "guest_off_its_site_Å": 1.87, "largest_move_of_a_host_atom_Å": 1.66, "the_cell's_moment_μB": 0, "highest_filled_orbital": {"eV": -0.16, "percent_on_the_guest": 0}, "lowest_empty_orbital": {"eV": 2.33, "percent_on_the_guest": 12}}, "+1": {"nearest_atoms_Å": {"Ge": [2.77, 2.88], "Se": [3.07, 3.08, 3.33, 3.36]}, "guest_off_its_site_Å": 1.01, "largest_move_of_a_host_atom_Å": 0.65, "the_cell's_moment_μB": 0, "highest_filled_orbital": {"eV": 0.07, "percent_on_the_guest": 8}, "lowest_empty_orbital": {"eV": 2.38, "percent_on_the_guest": 34}}, "0": {"nearest_atoms_Å": {"Ge": [2.7, 2.71]}, "guest_off_its_site_Å": 0.58, "largest_move_of_a_host_atom_Å": 0.23, "the_cell's_moment_μB": 1, "moment_on_the_guest_μB": 0.62, "highest_filled_orbital": {"eV": 0.75, "percent_on_the_guest": 49}, "lowest_empty_orbital": {"eV": 2.32, "percent_on_the_guest": 45}}, "-1": {"nearest_atoms_Å": {"Ge": [2.62, 2.63]}, "guest_off_its_site_Å": 0.47, "largest_move_of_a_host_atom_Å": 0.2, "the_cell's_moment_μB": 0, "highest_filled_orbital": {"eV": 1.42, "percent_on_the_guest": 46}, "lowest_empty_orbital": {"eV": 3.12, "percent_on_the_guest": 4}}}}}, "structure": {"host": {"relaxed_in": "r²SCAN+rVV10", "relaxed_by": "our DFT code", "cell": {"a": 5.793, "c": 9.642}, "sites": [["Ge", "4a", 0, 0, 0], ["Se", "8d", 0.2477, 0.25, 0.125]], "starting_structure": "a calculated one from the Materials Project"}, "defect_in_r²SCAN+rVV10": {"supercell_vectors_Å": [[-11.586, 0.0, 0.0], [0.0, -11.586, 0.0], [-5.793, -5.793, 9.642]], "the_16_nearest_atoms_from_the_guest_by_charge_Å": {"+1": [["Ge", -2.04, -0.91, -1.64], ["Ge", -1.81, 2.12, 0.77], ["Se", -0.82, -2.15, 2.04], ["Se", 1.82, 0.65, -2.44], ["Se", 2.31, -2.32, -0.41], ["Se", 2.36, 0.88, 2.19], ["Se", -0.8, -2.4, -3.05], ["Ge", 3.64, -0.66, -1.48], ["Se", -3.41, 0.77, 1.99], ["Ge", 0.79, 2.3, 3.33], ["Ge", 0.67, -0.86, -4.02], ["Se", -3.63, -2.24, -0.47], ["Se", -0.64, 3.71, 2.11], ["Se", 2.31, 3.66, -0.34], ["Ge", -2.21, -3.68, 0.75], ["Se", -3.46, 0.72, -2.69]], "0": [["Ge", -1.92, -1.28, -1.43], ["Ge", -1.84, 1.71, 1.03], ["Se", 2.42, 0.33, 2.34], ["Se", 2.32, 0.18, -2.65], ["Se", -0.6, -2.69, 2.21], ["Se", 2.37, -2.72, -0.24], ["Se", 2.38, 3.13, -0.18], ["Se", -0.61, -2.77, -2.8], ["Ge", 0.9, 1.78, 3.51], ["Se", -3.39, 0.27, 2.17], ["Se", -0.56, 3.23, 2.36], ["Se", -0.53, 3.11, -2.62], ["Ge", 0.88, -1.3, -3.88], ["Ge", 3.8, -1.22, -1.4], ["Se", -3.4, 0.23, -2.56], ["Ge", 3.84, 1.72, 1.03]], "-1": [["Ge", -1.87, 1.24, 1.45], ["Ge", -1.77, -1.7, -1.09], ["Se", -0.33, 2.33, -1.89], ["Se", 2.51, -0.27, -2.38], ["Se", 2.52, -0.16, 2.59], ["Se", 2.54, 2.73, 0.14], ["Se", -0.46, 2.71, 2.76], ["Se", -3.27, -0.25, -2.26], ["Se", 2.49, -3.12, 0.13], ["Se", -0.41, -3.11, 2.5], ["Se", -0.43, -3.19, -2.41], ["Ge", 1.01, -1.73, -3.55], ["Ge", 1.06, 1.27, 3.82], ["Se", -3.31, -0.23, 2.62], ["Ge", 3.96, 1.27, 1.33], ["Se", -3.39, 2.76, 0.41]]}}}, "notes": {"on all the methods": ["Charges from +3 to −1 were calculated, in a supercell of 48 atoms whose images lie 11.6 Å apart. There, at one mean-value k-point, away from Γ, VASP relaxed 77 defect structures with PBEsol, and then, with r²SCAN+rVV10, the best at each charge that the defect held. A relaxation stops, often at its first step in the second functional, once it is predicted to gain under 4 meV more in the first or 8 meV in the second (16 after its first step), and that gain is counted. One that runs out of steps may have up to 50 meV left. The size correction (after Kumagai and Oba) uses a static permittivity of 9.4 to 10.5 by axis. Of the structures in PBEsol, 40 began from random distortions, at charges of +3, +1, 0 and −1. Where PBEsol left other forms near the best there, the lowest few were relaxed in r²SCAN+rVV10 too. Last, nine in PBEsol began from the best structure of a nearby charge. That stage found no clearly lower state that is counted. Since the first supercell's size can decide between close structures, three more of them, at charges of +3 and 0, were relaxed in r²SCAN+rVV10 in a larger one too. No clearly lower state came of that.", "Only the nearest neighbours are listed, so longer bonds may be left out.", "Every value leaves out spin–orbit coupling, which in r²SCAN+rVV10 narrows the host's gap by 0.06 eV (4%).", "The host was relaxed with its symmetry kept. On a coarser k-mesh that both codes took, VASP's gap with the supercell's PAW files differs from our DFT code's in HSE06 by +0.000 eV (+0.0%), and in DD-RSH-CAM by −0.019 eV (−0.7%).", "DD-RSH-CAM's share of exact exchange comes from the electronic permittivity in r²SCAN, and wasn't made self-consistent. Fitted to the screening in the random-phase approximation on r²SCAN's bands, its inverse range is 1.19 Å⁻¹.", "The search can still miss a lower structure. In 91 settled defects of a random sample, twelve further random starting structures at each charge that they held lowered the least energy at some Fermi level by over 0.1 eV in 11, in r²SCAN's first supercell. The median of those falls was 0.4 eV (17% of the gap), and the largest 1.9 eV. Counting unstable charges too, 27 of 424 states fell by over 0.1 eV. This record's values include no such further random structures.", "To scale any error here, 0.1 eV is 4.2% of this crystal's gap in HSE06. The tests and other runs of ours that the methods' notes cite mostly used earlier builds of the programs."], "on r²SCAN+rVV10": ["Aligned by the mean electrostatic potential, HSE06's valence-band top lies 0.28 eV below r²SCAN+rVV10's, and its conduction-band bottom 0.29 eV above r²SCAN+rVV10's, whose gap is 1.80 eV with the supercell's settings. Unless it is said below, a deep level stays put while those edges move, so its depth changes by that edge's shift.", "With r²SCAN+rVV10, VASP also relaxed the states that are stable or nearly so in a larger supercell, of 96 atoms whose images lie 15.1 Å apart, and corrected them likewise. That changed their energies by +0.12 eV at +3, +0.05 eV at +2, +0.05 eV at +1, −0.03 eV at 0 and −0.04 eV at −1. The results include those changes, while the structures and the relaxation that follows a capture are the first cell's. Any other charge takes the change of the nearest one that was repeated. Counting from the valence-band top, the first cell alone gave (+3/+1) at 0.01 eV; (+1/0) at 1.12 eV; (0/−1) at 1.66 eV.", "At a charge of −1, it has 2 Ge at 2.68 Å and 1 Se at 3.02 Å, where Se had 2 Ge at 2.37 Å, and lies 0.5 Å off the site. At a charge of 0, with one unpaired electron and 70% of the atoms' spin on one Bi, it has 2 Ge at 2.72 Å, where Se had 2 Ge at 2.37 Å, and lies 0.6 Å off the site. At a charge of +1, it has 2 Ge at 2.78 to 2.90 Å and 4 Se at 3.07 to 3.33 Å, where Se had 2 Ge at 2.37 Å, and lies 1.0 Å off the site.", "At a charge of +3 it or the atoms near it can rearrange, but the best such structure that was found misses being stable by 0.04 eV where it comes nearest: it has 6 Se at 2.84 to 3.10 Å, where Se had 2 Ge at 2.37 Å (of which 2 Ge are now 3.64 to 3.85 Å away), and lies 1.8 Å off the site, and one Se atom has moved 1.7 Å towards the defect's site.", "Of that relaxation, 0.05 eV is the correction for the cell's size, mostly for the ions' polarisation beyond it. The motion and its forces are only those within the cell. By the forces that set off that motion, the phonons' mean energy is 15 meV, and so the Huang–Rhys factor is 34. That makes the band 0.20 eV wide at half its height in the cold, and 0.39 eV at 300 K. The two states' parabolas cross 0.64 eV up, which is the classical barrier to capture without light. Any error in HSE06's gap passes into these energies. Stiff modes rule the phonons' mean energy, so the Huang–Rhys factor is a lower bound. In our tests of an earlier version of this method in GaN, emission peaks were 0.15 to 0.9 eV too low, or 4 to 26% of its gap.", "Spin–orbit coupling is left out, and could move a level in the 6p shell of Bi by half an eV or more, though hardly one in its 6s shell.", "The supercell's shape and volume were held, and the strain around this Bi reaches its images, so the formation energies may be too high or too low.", "The size correction reaches 1.7 eV in the first supercell, so the energy at a charge of +3 is less sure.", "The chemical potentials rest on energies at 0 K in r²SCAN+rVV10, by our DFT code, of the elements, the host and any competing phases, each relaxed within its symmetry and searched for lower magnetic states in small cells. Those phases were picked from lists of known and predicted crystals by earlier calculations and learned potentials' estimates, so one may have been missed. Unmeasured cells that seem to be only the host with a little of the guest weren't counted."], "on HSE06": ["Our DFT code then relaxed the perfect cell and six of the defect's structures in HSE06, on the same lattice but without dispersion forces. The perfect cell's atoms moved by up to 0.02 Å, which gained 0.05 eV, and the defect's structures were given the same moves beforehand. The valence-band top and the gap of 2.44 eV are HSE06's by our DFT code for the crystal's own cell, whose atoms were relaxed likewise, but on a k-mesh and with its symmetry kept. That widened the gap by 0.07 eV.", "At each structure's end our DFT code searched for a lower electronic state, with the net spin free. The atoms were held in that search, so it can miss a state that is lower only once they have moved. For the states that count it found none more than 0.03 eV lower.", "At a charge of −1 the defect was also relaxed from the structure and spin that it has in DD-RSH-CAM, which gave no clearly lower state that it holds tightly.", "With r²SCAN+rVV10, VASP also relaxed the states that are stable or nearly so in a larger supercell, of 96 atoms whose images lie 15.1 Å apart, and corrected them likewise. That changed their energies by +0.12 eV at +3, +0.05 eV at +2, +0.05 eV at +1, −0.03 eV at 0 and −0.04 eV at −1. HSE06 wasn't run in that cell, and its energies at those charges are given the same changes. Any other charge takes the change of the nearest one that was repeated.", "As the Fermi level rises through the gap, the defect's charge goes from +3 to +1, then 0, then −1. (+3/+1) lies 0.02 eV above the valence-band top and 2.42 eV below the conduction-band bottom.", "At a charge of −1, it has 2 Ge at 2.66 Å and 1 Se at 3.03 Å, where Se had 2 Ge at 2.36 Å, and lies 0.5 Å off the site. At a charge of 0, with one unpaired electron and 62% of the atoms' spin on one Bi, it has 2 Ge at 2.70 Å, where Se had 2 Ge at 2.36 Å, and lies 0.6 Å off the site. At a charge of +1, it has 2 Ge at 2.76 to 2.88 Å and 4 Se at 3.06 to 3.36 Å, where Se had 2 Ge at 2.36 Å, and lies 1.0 Å off the site. At a charge of +3, it has 6 Se at 2.82 to 3.09 Å, where Se had 2 Ge at 2.36 Å (of which 2 Ge are now 3.63 to 3.83 Å away), and lies 1.9 Å off the site, and one Se atom has moved 1.7 Å towards the defect's site.", "The defect's own relaxation in HSE06 gained 0.04 eV at +3, 0.03 eV at +2, 0.02 eV at +1, 0.02 eV at 0 and 0.02 eV at −1.", "Of that relaxation, 0.05 eV is the correction for the cell's size, mostly for the ions' polarisation beyond it. The motion and its forces are only those within the cell. By the forces that set off that motion, the phonons' mean energy is 14 meV, and so the Huang–Rhys factor is 36. That makes the band 0.20 eV wide at half its height in the cold, and 0.39 eV at 300 K. The two states' parabolas cross 0.76 eV up, which is the classical barrier to capture without light. Any error in HSE06's gap passes into these energies. Stiff modes rule the phonons' mean energy, so the Huang–Rhys factor is a lower bound. This hybrid's light, as it's calculated here, wasn't checked against measurement.", "Spin–orbit coupling is left out, and could move a level in the 6p shell of Bi by half an eV or more, though hardly one in its 6s shell. That near the valence-band top, and at so high a charge, (+3/+1) may not lie in the gap at all, given the error of the correction for the cell's size.", "HSE06 often makes so wide a gap too narrow, by a few tenths of an eV or, in the widest, by over 2 eV, so levels may lie further from one edge or both than is given, and one just inside the true gap may be missed."], "on DD-RSH-CAM": ["Our DFT code then relaxed the perfect cell and six of the defect's structures in DD-RSH-CAM, on the same lattice but without dispersion forces. The perfect cell's atoms moved by up to 0.02 Å, which gained 0.07 eV, and the defect's structures were given the same moves beforehand. The valence-band top and the gap of 2.85 eV are DD-RSH-CAM's by our DFT code for the crystal's own cell, whose atoms were relaxed likewise, but on a k-mesh and with its symmetry kept. That widened the gap by 0.09 eV. DD-RSH-CAM's share of exact exchange falls from 100% at short range to 14% at long range, which is the inverse of the crystal's electronic permittivity, and is half way between at 0.4 Å.", "At each structure's end our DFT code searched for a lower electronic state, with the net spin free. The atoms were held in that search, so it can miss a state that is lower only once they have moved. For the states that count it found none more than 0.03 eV lower.", "At a charge of −1 the defect was also relaxed from the structure and spin that it has in HSE06, which gave no clearly lower state that it holds tightly.", "With r²SCAN+rVV10, VASP also relaxed the states that are stable or nearly so in a larger supercell, of 96 atoms whose images lie 15.1 Å apart, and corrected them likewise. That changed their energies by +0.12 eV at +3, +0.05 eV at +2, +0.05 eV at +1, −0.03 eV at 0 and −0.04 eV at −1. DD-RSH-CAM wasn't run in that cell, and its energies at those charges are given the same changes. Any other charge takes the change of the nearest one that was repeated.", "As the Fermi level rises through the gap, the defect's charge goes from +3 to +1, then 0, then −1. (+3/+1) lies 0.22 eV above the valence-band top and 2.63 eV below the conduction-band bottom. It takes more than one electron at once (negative U), and there the charge +2 lies 0.64 eV higher. (+1/0) lies 1.27 eV above the valence-band top and 1.58 eV below the conduction-band bottom. (0/−1) lies 1.99 eV above the valence-band top and 0.86 eV below the conduction-band bottom.", "That puts (+1/0) 1.34 eV and (0/−1) 0.72 eV below HSE06's conduction-band bottom.", "At a charge of −1, it has 2 Ge at 2.63 Å, where Se had 2 Ge at 2.36 Å, and lies 0.5 Å off the site. At a charge of 0, with one unpaired electron and 62% of the atoms' spin on one Bi, it has 2 Ge at 2.70 Å, where Se had 2 Ge at 2.36 Å, and lies 0.6 Å off the site. At a charge of +1, it has 2 Ge at 2.77 to 2.88 Å and 4 Se at 3.07 to 3.36 Å, where Se had 2 Ge at 2.36 Å, and lies 1.0 Å off the site. At a charge of +3, it has 6 Se at 2.82 to 3.09 Å, where Se had 2 Ge at 2.36 Å (of which 2 Ge are now 3.63 to 3.83 Å away), and lies 1.9 Å off the site, and one Se atom has moved 1.7 Å towards the defect's site.", "The defect's own relaxation in DD-RSH-CAM gained 0.03 eV at +3, 0.02 eV at +2, 0.02 eV at +1, 0.02 eV at 0 and 0.10 eV at −1.", "At a charge of −1 the defect can capture a hole from the valence-band top, which frees 1.99 eV. Of that relaxation, 0.06 eV is the correction for the cell's size, mostly for the ions' polarisation beyond it. The motion and its forces are only those within the cell. By the forces that set off that motion, the phonons' mean energy is 24 meV, and so the Huang–Rhys factor is 9.2. That makes the band 0.17 eV wide at half its height in the cold, and 0.26 eV at 300 K. The two states' parabolas cross 3.6 eV up, which is the classical barrier to capture without light. Any error in DD-RSH-CAM's gap passes into these energies. Stiff modes rule the phonons' mean energy, so the Huang–Rhys factor is a lower bound. This hybrid's light, as it's calculated here, wasn't checked against measurement.", "Spin–orbit coupling is left out, and could move a level in the 6p shell of Bi by half an eV or more, though hardly one in its 6s shell. That near the valence-band top, and at so high a charge, (+3/+1) may not lie in the gap at all, given the error of the correction for the cell's size."]}, "run_times": ["HSE06 single point, with a search for lower states, in our DFT code, 2 runs (48 atoms): 146 to 640 s each on 8 vCPUs (AMD EPYC, Intel Xeon).", "HSE06 relaxation, with a search for lower states, in our DFT code, 8 runs (48 atoms): 101 to 2,490 s each on 8 vCPUs (AMD EPYC, Intel Xeon).", "HSE06 band edges of the host in our DFT code (6 atoms): 10 s on 16 vCPUs (AMD EPYC).", "HSE06 relaxation of the host's own cell in our DFT code (6 atoms): 11 s on 8 vCPUs (AMD EPYC).", "HSE06 band edges of the host in our DFT code (6 atoms): 81 s on 8 vCPUs (Intel Xeon).", "DD-RSH-CAM single point, with a search for lower states, in our DFT code, 2 runs (48 atoms): 196 to 331 s each on 8 vCPUs (AMD EPYC).", "DD-RSH-CAM relaxation, with a search for lower states, in our DFT code, 9 runs (48 atoms): 168 to 1,283 s each on 8 vCPUs (AMD EPYC, Intel Xeon).", "DD-RSH-CAM band edges of the host in our DFT code (6 atoms): 13 s on 16 vCPUs (AMD EPYC).", "DD-RSH-CAM relaxation of the host's own cell in our DFT code (6 atoms): 17 s on 8 vCPUs (AMD EPYC).", "DD-RSH-CAM band edges of the host in our DFT code (6 atoms): 32 s on 8 vCPUs (Intel Xeon).", "HSE06 single point of a reference in our DFT code, 2 runs (2 to 3 atoms): 16 to 17 s each on 8 vCPUs (AMD EPYC).", "r²SCAN+rVV10 single point, with a search for lower states, in our DFT code, 4 runs (48 atoms): 47 to 93 s each on 8 vCPUs (AMD EPYC).", "r²SCAN+rVV10 single point of a reference in our DFT code, 2 runs (2 to 3 atoms): 3 to 14 s each on 8 vCPUs (AMD EPYC, Intel Xeon).", "G₀W₀ of the host in our DFT code (6 atoms): 13 s on 16 vCPUs (AMD EPYC).", "G₀W₀ of a doped supercell in our DFT code, 2 runs (48 atoms): 237 to 244 s each on 16 vCPUs (Intel Xeon)."]}